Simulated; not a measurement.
{"property": "core-level binding energies and their shifts (XPS)", "surface": "α-cristobalite SiO₂(101) with 4.9 single silanols per nm²", "species": "What this step leaves on the surface.", "step": "Co-reactant's ligand exchange, on α-cristobalite SiO₂(101) with 4.9 single silanols per nm²: first Mo(NtBu)₂(NMe₂)₂ binds at O–H and loses NMe₂ as HNMe₂; and in this step H₂S replaces the grafted group's NMe₂ with SH, releasing HNMe₂", "equation": "O–Mo(NtBu)₂(NMe₂)* + H₂S → O–Mo(NtBu)₂(SH)* + HNMe₂", "notation": "A star marks what is bound to the surface. The atoms before a grafted atom count the surface's hydrogens that its ligands have taken, and it may be bonded to more. NtBu is tert-butylimido and NMe₂ is dimethylamido.", "molecules": ["Mo(NtBu)₂(NMe₂)₂, bis(tert-butylimido)bis(dimethylamido)molybdenum", "H₂S, hydrogen sulfide", "HNMe₂, dimethylamine"], "structure_from": "r²SCAN+rVV10 in our DFT code relaxed it, after a search with a learned potential. In that functional the step's energy is -0.23 eV, where a negative one is downhill. That doesn't show that the step occurs, and the product may have lower forms.", "series": ["Core levels after a step on α-cristobalite SiO₂(101) with 4.9 single silanols per nm²: first M(NtBu)₂(NMe₂)₂ binds at O–H and loses NMe₂ as HNMe₂; and in this step H₂S replaces the grafted group's NMe₂ with SH, releasing HNMe₂, changing the central atom M", "Core levels after a step on α-cristobalite SiO₂(101) with 4.9 single silanols per nm²: first Mo(NtBu)₂(NMe₂)₂ binds at O–H and loses NMe₂ as HNMe₂; and in this step HY replaces the grafted group's NMe₂ with Y, releasing HNMe₂, changing the molecule HY"], "slab": "The slab was cut from the bulk crystal, with two sheets of tetrahedra. Its lowest layers are held at the bulk's places, and their cut bonds are capped with H. Its top was annealed with the learned potential PET-MAD-S 1.6, and r²SCAN+rVV10 then chose among several forms. Here its cell has 64 O, 32 Si, 34 H, Mo, 8 C, 2 N and S in all, on 1.63 nm², which makes 0.61 of the added species per nm².", "definition": "A binding energy is the energy that takes one electron out of that atom's core shell, with the other electrons relaxed and the nuclei held, as in the main line of an X-ray photoelectron spectrum (XPS). It counts from the clean face's vacuum level, with the substrate's own lines held where they are on the clean face, as spectra are aligned in practice. A measured spectrum counts from the sample's Fermi level, and so lies several eV lower, so it's the distances between the lines here, the substrate's included, that compare with one. A shift is this line less the other, so that a positive one is a higher binding energy. Its initial-state part is the change in the depth of the shell's Kohn–Sham level without a hole, and its final-state part is the rest, which is negative where the hole is better screened. Satellites, multiplets and vibrations are left out.", "method": "Plane-wave PAW DFT in VASP 6.6.1, in r²SCAN, HSE06 and PBEsol, all on that one structure, with a cutoff of 450 eV, real-space projectors, Gaussian smearing of 0.05 eV, the Γ point, and the Coulomb kernel cut off across the vacuum. The PAW files are O, Si_GW, H, Mo_sv, C, N_GW and S_GW. Each energy is the difference of two self-consistent total energies, with and without the hole (ΔSCF). The hole is spherical and has no spin, and the rest of the core is frozen. The runs have no spin. The electron leaves the slab. Our own classical correction turns the thin slab, with a hole in every cell, into a thick solid with one hole. It treats the hole as a charge in a layered dielectric (after Komsa and Pasquarello, Phys. Rev. Lett. 110, 095505, 2013), whose permittivity is the slab's own answer to a field in r²SCAN. With a hole the bands' fillings are held, with few or no empty bands, so VASP's warnings of too few bands and of their order are expected. The energy is minimised until a step gains under 3 meV, or for at most 16 steps (twice, if those still gain over 30), in PBEsol from the ground state's orbitals, and then in each other functional from the last one's. That aims at the state which grows out of the ground state, though where the hole pulls an empty level down, electrons can drift into it. Charges are Bader's, from critic2, and count the hole's own. They're only a rough guide to a shift, since a hole makes its atom's basin swell, and the border between two atoms of one element moves easily. So a species' gain of Bader electrons overstates what the hole draws from the slab, most of all where its atom is bonded to the surface. A bond here is a distance within about 0.4 Å of the sum of two covalent radii.", "scale": "", "known_errors": "Our lab check was on OH, water and small molecules on oxides, half of them on TiO₂. r²SCAN missed 14 measured shifts between two lines of one element in one sample by 0.30 eV on average, or 11% of their mean size (HSE06 by 0.31 eV and PBEsol by 0.29 eV), and by 1.1 at most, and had the right sign in 14 of the 14 of 0.2 eV or more. It missed 4 distances between lines of unlike elements by 0.34 eV on average, or 0.16% (HSE06 by 0.26 eV and PBEsol by 0.53 eV), and by 0.5 at most. That met our own marks. It had no case like this one, with such a species on this sort of substrate, so these values' errors may be larger. A transition metal's own line in a compound is less sure: r²SCAN missed 6 measured shifts of Ti, Cr, Fe and Co between gases by 0.45 eV on average, or 18% (HSE06 by 0.30 eV). The scale of Mo is set in a metallic crystal, and carries over to other materials less well. On such scales r²SCAN's binding energies of gases were off from measurements by -0.1 to +0.1 eV for Sn, -1.2 to -0.3 eV for Ti, -1.1 to -0.3 eV for Cr, +0.3 to +0.4 eV for Fe and +0.2 to +0.9 eV for Co (at most 0.3%), and no other element was tested. A distance between such a line and another element's has that error too, and shifts between like compounds should be surer. On the molecules by which we chose the PAW files, r²SCAN's shifts differed on average from those of all-electron PySCF, whose whole core relaxes, by 0.17 eV for Mo (3%; 4 molecules; 0.04 eV in the final-state part alone), 0.29 eV for S (6%; 6 molecules; 0.05 eV in the final-state part alone), 0.04 eV for N (1%; 8 molecules; 0.02 eV in the final-state part alone), 0.05 eV for C (1%; 10 molecules; 0.03 eV in the final-state part alone), 0.03 eV for O (2%; 8 molecules; 0.05 eV in the final-state part alone) and 0.18 eV for Si (7%; 6 molecules; 0.11 eV in the final-state part alone). In tests on a few insulators and semiconductors, a line moved by 0.03 eV on average and 0.16 at most with the holes twice as far apart, at the same coverage (21 holes, in PBEsol); by 0.03 eV on average and 0.10 at most with a thicker slab (9 holes, in PBEsol); by 0.01 eV on average and 0.08 at most with a finer k-mesh (15 holes, in PBEsol); by 0.03 eV on average and 0.13 at most with a cutoff of 600 eV and exact projectors (9 holes, in r²SCAN). Between our thin slabs of one compound, the distance of the substrate's own lines from each other varies by up to about 0.4 eV (0.7 in SrTiO₃). No shift of a surface species from a free molecule was checked against measurements, and such a one also has the error of the face's vacuum level. The lines are for this coverage, and include the field of the species in the other cells. In three PBEsol tests outside metals, a quarter of the coverage moved a line by 0.14 to 0.37 eV, or 14 to 27% of the species' change to the vacuum level. A line also depends on its structure: bonds 0.02 Å shorter moved one molecule's Hf 4f by 0.22 eV.", "substrate": {"about": "Its own lines are of a hole on one atom near the clean slab's middle, which is only 4 Å under its outermost atoms, moved by their initial-state shifts to the mean of that element's atoms there.", "binding_energy_eV": {"Si 2p3/2": {"r²SCAN": 108.64, "HSE06": 108.69, "PBEsol": 108.4}, "O 1s": {"r²SCAN": 537.97, "HSE06": 537.95, "PBEsol": 537.94}}, "electronic_permittivity_in_the_slab's_middle_in_r²SCAN": 2.2, "change_of_the_vacuum_level_from_the_clean_face's_in_r²SCAN_eV": -0.42}, "lines": [{"line": "Mo 3d5/2", "atom": "Mo1", "which_is": "Mo in C8H19MoN2S, bonded to 2 N and S, and to O of the surface", "atoms_like_it_with_itself": 1, "bond_lengths_ang": {"N": [1.73, 1.74], "S": [2.37], "surface O": [1.91]}, "height_over_the_clean_face's_outermost_heavy_atom_ang": 1.5, "binding_energy_eV": {"r²SCAN": 236.26, "HSE06": 236.82, "PBEsol": 235.88}, "shifts": [{"from": "free Mo(NtBu)2(NMe2)2's Mo bonded to 4 N", "eV": {"r²SCAN": 1.08, "HSE06": 1.06, "PBEsol": 1.04}, "initial-state_part_in_r²SCAN_eV": 1.48, "final-state_part_in_r²SCAN_eV": -0.4}], "in_r²SCAN": {"bader_charge_without_and_with_the_hole_e": [2.18, 1.84], "species'_gain_of_bader_electrons_with_the_hole": 0.22, "correction_for_the_hole's_images_already_included_eV": 2.26}}, {"line": "S 2p3/2", "atom": "S2", "which_is": "S in C8H19MoN2S, bonded to H and Mo", "atoms_like_it_with_itself": 1, "bond_lengths_ang": {"H": [1.35], "Mo": [2.37]}, "hydrogen_bonds": ["accepted from O, 2.33 Å from the H"], "height_over_the_clean_face's_outermost_heavy_atom_ang": 2.5, "binding_energy_eV": {"r²SCAN": 168.14, "HSE06": 168.19, "PBEsol": 168.17}, "shifts": [{"from": "free H2S's S bonded to 2 H", "eV": {"r²SCAN": -2.06, "HSE06": -2.01, "PBEsol": -2.03}, "initial-state_part_in_r²SCAN_eV": 0.1, "final-state_part_in_r²SCAN_eV": -2.16}], "in_r²SCAN": {"bader_charge_without_and_with_the_hole_e": [-0.42, -0.28], "species'_gain_of_bader_electrons_with_the_hole": 0.15, "correction_for_the_hole's_images_already_included_eV": 2.26}}, {"line": "N 1s", "atom": "N3", "which_is": "N in C8H19MoN2S, bonded to C and Mo", "atoms_like_it_with_itself": 2, "bond_lengths_ang": {"C": [1.45], "Mo": [1.74]}, "height_over_the_clean_face's_outermost_heavy_atom_ang": 2.0, "binding_energy_eV": {"r²SCAN": 402.98, "HSE06": 403.11, "PBEsol": 403.13}, "shifts": [{"from": "free Mo(NtBu)2(NMe2)2's N bonded to C and Mo", "eV": {"r²SCAN": 0.91, "HSE06": 0.92, "PBEsol": 0.84}, "initial-state_part_in_r²SCAN_eV": 1.33, "final-state_part_in_r²SCAN_eV": -0.42}], "in_r²SCAN": {"bader_charge_without_and_with_the_hole_e": [-1.11, -1.04], "species'_gain_of_bader_electrons_with_the_hole": 0.16, "range_of_the_like_atoms'_initial-state_shifts_from_this_one_eV": [0.0, 0.18], "correction_for_the_hole's_images_already_included_eV": 2.25}}, {"line": "C 1s", "atom": "C4", "which_is": "C in C8H19MoN2S, bonded to N and 3 C", "atoms_like_it_with_itself": 2, "bond_lengths_ang": {"N": [1.45], "C": [1.53, 1.53, 1.53]}, "height_over_the_clean_face's_outermost_heavy_atom_ang": 2.7, "binding_energy_eV": {"r²SCAN": 291.31, "HSE06": 291.42, "PBEsol": 291.39}, "shifts": [{"from": "free Mo(NtBu)2(NMe2)2's C bonded to N and 3 C", "eV": {"r²SCAN": 0.32, "HSE06": 0.32, "PBEsol": 0.28}, "initial-state_part_in_r²SCAN_eV": 0.76, "final-state_part_in_r²SCAN_eV": -0.44}], "in_r²SCAN": {"bader_charge_without_and_with_the_hole_e": [0.43, -0.67], "species'_gain_of_bader_electrons_with_the_hole": 0.11, "range_of_the_like_atoms'_initial-state_shifts_from_this_one_eV": [0.0, 0.11], "correction_for_the_hole's_images_already_included_eV": 2.31}}, {"line": "C 1s", "atom": "C5", "which_is": "C in C8H19MoN2S, bonded to 3 H and C", "atoms_like_it_with_itself": 6, "bond_lengths_ang": {"H": [1.09, 1.09, 1.09], "C": [1.53]}, "height_over_the_clean_face's_outermost_heavy_atom_ang": 3.0, "binding_energy_eV": {"r²SCAN": 290.03, "HSE06": 290.08, "PBEsol": 290.04}, "shifts": [{"from": "free Mo(NtBu)2(NMe2)2's C bonded to 3 H and C", "eV": {"r²SCAN": 0.15, "HSE06": 0.16, "PBEsol": 0.13}, "initial-state_part_in_r²SCAN_eV": 0.58, "final-state_part_in_r²SCAN_eV": -0.43}], "in_r²SCAN": {"bader_charge_without_and_with_the_hole_e": [0.04, -1.09], "species'_gain_of_bader_electrons_with_the_hole": 0.08, "range_of_the_like_atoms'_initial-state_shifts_from_this_one_eV": [-0.08, 0.13], "correction_for_the_hole's_images_already_included_eV": 2.33}}, {"line": "O 1s", "atom": "O6", "which_is": "surface O bonded to Si, and to Mo of the species", "atoms_like_it_with_itself": 1, "bond_lengths_ang": {"Si": [1.6], "species Mo": [1.91]}, "height_over_the_clean_face's_outermost_heavy_atom_ang": -0.4, "binding_energy_eV": {"r²SCAN": 536.76, "HSE06": 536.74, "PBEsol": 536.81}, "shifts": [{"from": "the substrate's own line", "eV": {"r²SCAN": -1.21, "HSE06": -1.21, "PBEsol": -1.14}, "initial-state_part_in_r²SCAN_eV": -0.21, "final-state_part_in_r²SCAN_eV": -1.0}], "in_r²SCAN": {"bader_charge_without_and_with_the_hole_e": [-1.41, -0.83], "correction_for_the_hole's_images_already_included_eV": 2.14}}], "agreement_of_the_functionals": {"shifts_whose_sign_they_agree_on": 6, "shifts_whose_sign_they_disagree_on": 0, "their_mean_span": "0.05 eV, or 5% of the shifts' mean size"}, "clean_face's_top_atoms'_binding_energies_in_r²SCAN_eV": ["O bonded to H and Si, 0.3 Å deep: 538.52", "O bonded to 2 Si, 1.3 Å deep: 538.13", "O bonded to 2 Si, 1.9 Å deep: 538.04", "O bonded to 2 Si, 2.9 Å deep: 537.98"], "structure": {"about": "In Å, with z along the outward normal. The atoms with lines are numbered, and the rest of the species and the slab's nearest atoms follow.", "cell_ang": [[12.857, 0.0, 0.0], [-2.052, 12.692, 0.0], [0.0, 0.0, 23.0]], "atoms": ["Mo1 0.00 0.00 0.00", "S2 0.98 1.93 0.97", "N3 0.94 -1.38 0.50", "C4 1.26 -2.59 1.22", "C5 2.76 -2.55 1.53", "O6 -0.12 0.04 -1.90", "C -3.11 -1.94 0.66", "C -2.89 -0.51 1.14", "C -2.88 -0.43 2.66", "C -3.97 0.41 0.56", "N -1.61 -0.05 0.63", "H -4.09 -2.29 0.99", "H -2.35 -2.61 1.06", "H -3.09 -1.99 -0.43", "H -2.69 0.60 2.99", "H -3.84 -0.75 3.06", "H -2.10 -1.07 3.08", "H -3.97 0.36 -0.53", "H -3.80 1.45 0.86", "H -4.95 0.10 0.92", "C 0.46 -2.65 2.53", "C 0.92 -3.78 0.33", "H 0.66 -1.76 3.13", "H -0.61 -2.69 2.32", "H 0.74 -3.53 3.10", "H 3.33 -2.51 0.60", "H 3.01 -1.69 2.14", "H 3.05 -3.46 2.07", "H -0.15 -3.79 0.08", "H 1.17 -4.72 0.84", "H 1.49 -3.73 -0.60", "H 2.22 1.58 0.57", "Si -0.27 -0.67 -3.33", "H 0.10 3.14 -0.81", "O 3.70 -3.14 -1.82", "H 4.62 -3.07 -1.51", "O 0.30 0.39 -4.43", "O 3.46 0.33 -1.37", "O 0.59 -2.04 -3.38", "O -1.79 -1.10 -3.66", "H 3.12 -0.57 -1.29", "O -4.28 -1.25 -2.81", "O 1.96 -4.21 -3.52", "O -0.56 -4.40 -2.82", "H -2.78 3.13 -1.46", "O -3.12 1.10 -3.37", "O -3.68 3.18 -1.80", "O 6.96 -2.96 -1.48", "O 2.26 1.80 -3.24", "H 7.23 -3.88 -1.38", "Si 1.09 1.80 -4.35", "O -0.54 3.57 -1.40", "Si 0.48 -3.60 -3.76", "Si 3.50 -3.82 -3.29", "Si -3.26 -0.45 -3.79", "O -2.18 -6.08 -1.46"]}, "run_times": ["the ground state of a slab in VASP, in PBEsol and then r²SCAN and then HSE06, with its answer to a field (142 atoms): 1,488 s on 16 vCPUs (AMD EPYC).", "a core hole of a slab in VASP, in PBEsol and then r²SCAN and then HSE06, 6 runs (142 atoms): 847 to 1,038 s each on 16 vCPUs (AMD EPYC, Intel Xeon)."]}